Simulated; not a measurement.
{"formula": "CaZnSi3O8", "space_group": "P-1", "property": "elastic stiffness", "method": {"name": "r²SCAN, from the stresses under strains of about 1% with the atoms relaxed, at 0 K", "program": "dft", "known_error": "In our tests of r²SCAN on semiconductors and insulators without moments, the bulk modulus was typically 6% from the measured one (167 crystals), and the shear modulus 4%, mostly too high (57)."}, "notes": ["The constants are the independent ones, in Voigt's notation, with x along a and y in the plane of a and b.", "The first three moduli are a polycrystal's, as Hill's means of Reuss's and Voigt's bounds, and they give the sound speeds and the Debye temperature. The hydrostatic bulk modulus is a single crystal's, in the limit of zero pressure. The minimum conductivity is Cahill's estimate of what vibrations alone would carry in the same solid fully disordered, at high temperature, and isn't the crystal's.", "An elastically stable crystal can still have unstable vibrations.", "The remaining notes are on the crystal's structure and ground state.", "The gap in r²SCAN is typically 20 to 30% too narrow, by our tests."], "values": {"bulk_modulus_GPa": 83.9, "shear_modulus_GPa": 42.0, "young_modulus_GPa": 108, "poisson_ratio": 0.29, "elastically_stable": true, "elastic_constants_GPa": {"C11": 167, "C12": 53.2, "C13": 49.2, "C22": 116, "C23": 50.4, "C33": 198, "C44": 46.0, "C55": 32.6, "C66": 36.1, "C14": -1.6, "C15": -17.1, "C16": -7.2, "C24": -12.1, "C25": 0.5, "C26": 0.2, "C34": -8.8, "C35": -6.4, "C36": -3.3, "C45": -0.6, "C46": -0.9, "C56": -5.0}, "density_g_per_cm3": 3.13, "hydrostatic_bulk_modulus_GPa": 80.5, "bulk_modulus_bounds_GPa": [80.5, 87.3], "shear_modulus_bounds_GPa": [39.3, 44.7], "universal_anisotropy_index": 0.78, "bulk_over_shear_modulus": 2.0, "young_moduli_along_x_y_z_GPa": [127, 88.2, 170], "linear_compressibilities_along_x_y_z_per_TPa": [3.59, 5.99, 2.85], "longitudinal_sound_speed_km_per_s": 6.69, "transverse_sound_speed_km_per_s": 3.67, "mean_sound_speed_km_per_s": 4.09, "debye_temperature_K": 518, "minimum_lattice_thermal_conductivity_W_per_m_K": 1.4}, "structure": {"cell": {"a": 7.214, "b": 8.117, "c": 7.963, "alpha": 53.88, "beta": 73.66, "gamma": 63.74}, "sites": [["Ca", "2i", 0.1484, 0.2241, 0.0454], ["Zn", "2i", 0.2057, 0.6754, 0.6367], ["Si", "2i", 0.2483, 0.3336, 0.3399], ["Si", "2i", 0.3084, 0.9181, 0.7771], ["Si", "2i", 0.3687, 0.7246, 0.2213], ["O", "2i", 0.0492, 0.4038, 0.2271], ["O", "2i", 0.175, 0.791, 0.8045], ["O", "2i", 0.2315, 0.1714, 0.589], ["O", "2i", 0.2656, 0.8446, 0.3468], ["O", "2i", 0.2738, 0.5418, 0.2985], ["O", "2i", 0.2826, 0.9293, 0.9825], ["O", "2i", 0.3845, 0.3696, 0.7913], ["O", "2i", 0.4448, 0.2026, 0.2489]], "relaxed_in": "r²SCAN", "starting_structure": "a measured one from the Crystallography Open Database"}, "ground_state": {"method": "r²SCAN", "program": "dft", "energy_above_hull_meV_per_atom": 4, "magnetic_order": "none"}, "notes_on_the_results": {"notes": ["The remaining notes are on the crystal's structure and ground state.", "The crystal's relaxation began in space group P-1 with 52 atoms in the primitive cell, and ended within 0.03 Å of a smaller cell in that group."]}, "run_times": {"this_property": ["r²SCAN relaxation in a fixed cell for the elastic constants, 13 runs (26 atoms, 4×4×4 k-mesh): from 19 s (5 steps) to 35 s (6 steps) on 16 vCPUs (AMD EPYC), summing to 6.2 min."]}}